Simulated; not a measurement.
{"formula": "Sc4PdCu2In", "space_group": "R-3m", "property": "orbital make-up of the electronic states", "method": {"name": "r²SCAN, with Löwdin's projections of the states", "program": "our DFT code", "known_error": "In our tests on 61 crystals, our DFT code and VASP agreed within 0.05 eV on a centre and 1 point on a share nine times in ten, but another choice of orbitals often changes a share by 10 to 60% of itself, and typically moves a centre by 0.1 eV, or by 0.3 for an early metal's d and 0.7 for a metal's p."}, "notes": ["Our DFT code projects the states on free atoms' orbitals, made orthogonal by Löwdin's method, and our own script averages over energy, so counts and shares are approximate.", "A shell's centre is the mean energy of the middle 80% of its filled states, over all its element's atoms, and its marks are the means around their 10% and 90% points. Its count includes its share of the bonds, so a formally empty shell has one too.", "Energies are from the Fermi level, and states are counted down to −12 eV, or −17 for Sc 3d, In 5s and In 5p. A shell may have gaps between its marks, so its centre is a mean and needn't be a level. Weight in a distant band can pull a mark far out, and the centre too.", "Densities of states are of both spins, and are converged to about 5%, except beside narrow peaks and in dips. Those at the Fermi level are averaged over about 0.1 eV, so beside a steep edge they take in its tail.", "The rest of the states lies in shells that aren't named, such as most elements' outer s, or in no orbital, as between the atoms. Most metals' empty p shells aren't projected on, so their neighbours' counts and shares take in part of that weight.", "The d shell of Sc is wide enough to take in part of the neighbours' states, so its weight in the filled states and at the Fermi level can be too high.", "These states are calculated without spin–orbit coupling, which would split In 5p."], "structure": {"cell": {"a": 4.723, "c": 23.125}, "sites": [["Sc", "6c", 0, 0, 0.118], ["Sc", "6c", 0, 0, 0.3696], ["Pd", "3a", 0, 0, 0], ["Cu", "6c", 0, 0, 0.2441], ["In", "3b", 0, 0, 0.5]], "relaxed_in": "r²SCAN", "starting_structure": "a calculated one from the Alexandria database"}, "values": {"filled_shells": {"Sc 3d": {"electrons_per_atom": 1.9, "centre_eV": -1.96, "lower_mark_eV": -4.3, "upper_mark_eV": -0.2}, "Pd 4d": {"electrons_per_atom": 9.3, "centre_eV": -3.85, "lower_mark_eV": -4.4, "upper_mark_eV": -2.8}, "Cu 3d": {"electrons_per_atom": 9.7, "centre_eV": -3.16, "lower_mark_eV": -3.6, "upper_mark_eV": -2.6}, "In 5s": {"electrons_per_atom": 1.3, "centre_eV": -6.15, "lower_mark_eV": -7.6, "upper_mark_eV": -2.8}, "In 5p": {"electrons_per_atom": 2.9, "centre_eV": -2.36, "lower_mark_eV": -4.8, "upper_mark_eV": -0.7}}, "states_at_the_fermi_level_per_eV_per_atom": 0.74, "mean_states_per_eV_per_atom_in_ranges_from_the_fermi_level": {"−1.5 to 0 eV": 0.6, "−0.3 to 0 eV": 0.63, "0 to 0.3 eV": 0.74, "0 to 1.5 eV": 0.99}, "shares_at_the_fermi_level_percent": {"Sc 3d": 63, "In 5p": 6, "Cu 3d": 4, "Pd 4d": 2, "the rest": 23}, "states_at_the_fermi_level_per_eV_per_atom_of_its_element": {"Sc 3d": 0.93, "Pd 4d": 0.13, "Cu 3d": 0.13, "In 5s": 0.02, "In 5p": 0.37}}, "ground_state": {"method": "r²SCAN", "program": "our DFT code", "energy_above_hull_meV_per_atom": 34, "magnetic_order": "none"}, "notes_on_the_results": {"notes": ["Within 1.5 eV of the Fermi level the density of states, per eV and atom and averaged over about 0.1 eV, is highest (1.45) at +1.40 eV. Within 1.5 eV of the Fermi level it is lowest (0.43) at −0.65 eV."]}, "run_times": {"this_property": ["Our DFT code, r²SCAN single point with density of states (8 atoms, 9×9×9 k-mesh, 16×16×16 k-mesh for the density of states): 23 s on 16 vCPUs (AMD EPYC)."]}}